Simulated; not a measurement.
{"formula": "CaZnF4", "space_group": "P2_1/c", "property": "refractive index and optical absorption", "method": {"name": "r²SCAN by independent particles, moved to HSE06's gap, without excitons, local fields, phonons or spin–orbit coupling", "program": "dft", "known_error": "In our tests on 54 crystals with direct gaps over 1.2 eV, it missed the refractive index measured below the gap by 3% on average, while Abbe numbers were about a quarter too high, and absorption near the edge was often only half the measured."}, "notes": ["The onsets rest on HSE06's gap, which is too narrow in such halides, and leave out excitons, which lower a real edge and so take back part of that error. In our tests on five, that gap lay from 1.5 eV under the measured edge of absorption to 0.3 above it.", "The remaining notes are on the crystal's structure and ground state.", "The gap of a halide in r²SCAN is typically 25 to 35% too narrow, by our tests."], "values": {"refractive_index_at_long_wavelengths": 1.49, "electronic_permittivity": 2.21, "refractive_index_at_589_nm": 1.49, "birefringence_at_long_wavelengths": 0.009, "birefringence_at_589_nm": 0.009, "abbe_number": 96, "onset_of_direct_absorption_at_1_per_μm_eV": 8.32, "onset_above_band_gap_eV": 0.95, "onset_of_direct_absorption_at_10_per_μm_eV": 8.88, "direct_absorption_at_589_nm_per_μm": 0, "efficiency_of_an_ideal_solar_cell_0.5_μm_thick_by_direct_absorption_percent": 0.0}, "measured": ["Measured on CaZnF4 (I41/a): refractive index 1.465 (at 589 nm, in the basal plane).", "Measured on CaZnF4 (I41/a): refractive index 1.455 (at 589 nm, along c).", "Measured on CaZnF4 (I41/a): refractive index 1.465 (at 589 nm, middle principal value)."], "structure": {"cell": {"a": 5.249, "b": 5.337, "c": 5.318, "beta": 94.48}, "sites": [["Ca", "2a", 0, 0, 0], ["Zn", "2d", 0.5, 0, 0.5], ["F", "4e", 0.1817, 0.1549, 0.3688], ["F", "4e", 0.335, 0.6871, 0.2887]], "relaxed_in": "r²SCAN", "starting_structure": "a calculated one from the Alexandria database"}, "ground_state": {"method": "r²SCAN", "program": "dft", "energy_above_hull_meV_per_atom": 40, "magnetic_order": "none"}, "notes_on_the_results": {"notes": ["Every transition is moved up by 1.70 eV, which makes the least direct gap 7.43 eV, as in HSE06. The band gap in HSE06 is 7.37 eV, and without phonons nothing is absorbed between the two.", "The transition across r²SCAN's least direct gap, at Γ, is forbidden or nearly so: its Kane energy 2|p|²/m is under 0.01 eV. The first transition at that point whose mean Kane energy is 1 eV or more lies 0.96 eV higher.", "Direct absorption that is under 1 per μm, but can still matter in a thick piece, begins at the least direct gap of 7.43 eV.", "Some polarisation reaches 1 per μm at 8.12 eV, and at 8.43 eV all of them do, a spread of 0.32 eV. The first polarisation lies at 15° from c and the last at 10° from a, 60° apart.", "Up to 14 eV, the mean ε₂, smoothed by 0.1 eV, has a peak of 2.1 at 12.9 eV.", "The remaining notes are on the crystal's structure and ground state.", "Another structure of this formula, a measured one (COD 1529060) in space group I4_1/a, lies 28 meV per atom below the crystal."]}, "run_times": {"this_property": ["HSE06 single point with band energies (12 atoms, 36 k-points, bands at 7 k-points): 10 s on 16 vCPUs (AMD EPYC).", "r²SCAN single point with independent-particle optics (12 atoms, 120 k-points, 60-point k-mesh for the optics, 96 bands, k·p interpolation between the k-points): 55 s on 4 vCPUs (AMD EPYC).", "r²SCAN single point with independent-particle optics (12 atoms, 120 k-points, 1 k-point for the optics, 34 empty bands): 16 s on 4 vCPUs (AMD EPYC).", "Together these used 7.4 vCPU-minutes."]}}